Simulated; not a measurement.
{"formula": "NaIn2VF6", "space_group": "R-3m", "property": "magnetic ordering temperature, exchange couplings and magnons", "method": {"name": "r²SCAN+U (U = 1 eV on V) fit to collinear orders' energies, with a classical Monte Carlo", "program": "The DFT code and UppASD 6.0.2", "known_error": "On oxides and fluorides with a U it was mostly too low, and came within a quarter of the measured ordering temperature for 7 of 9 in our first test but only 1 of 11 in a second, where it gave 0.1 to 2 times the measured one, and it was far too high for a ferromagnetic iodide."}, "notes": ["These values belong to the calculated collinear order, which may well not be the real one, and another order would have others.", "The couplings are from the energies of collinear orders, with the relaxed crystal held. 12 runs were made, in cells of up to 40 atoms. The k-meshes have 16 to 36 points.", "The model leaves out anisotropy, which can hold a collinear order against a small gain.", "The Curie–Weiss temperature is much rougher than an ordering temperature, and can have the wrong sign where couplings compete.", "A coupling's neighbours are the number of such pairs that an atom of its first site has, on average.", "With the same couplings, quantum spins S would have mean-field and Curie–Weiss temperatures (S + 1)/S times as large as these classical ones.", "With a U the couplings and magnons may still be too strong. Classical spins order too low, which can hide that in the temperature.", "The remaining notes are on the crystal's structure and ground state.", "In our tests on five chlorides and bromides, the gap in r²SCAN with a U was up to 1.5 eV too narrow. We have tested no fluoride, whose gap may be several eV too narrow.", "r²SCAN+U can choose the wrong magnetic order, or give one to a crystal that really has none."], "caution": "Some of these results are doubtful; see the notes after them.", "values": {"curie_temperature_K": null, "mean_field_temperature_K": null, "curie_weiss_temperature_K": -0.83, "model_keeps_the_order": false, "magnon_bandwidth_meV": null, "mean_spins_with_what_they_induce_μB": {"V": 2.0}, "chief_couplings": [{"pair": "V–V", "distance_Å": 5.93, "neighbours": 6, "J_meV": -0.02}, {"pair": "V–V", "distance_Å": 6.04, "neighbours": 6, "J_meV": -0.01}, {"pair": "V–V", "distance_Å": 8.47, "neighbours": 6, "J_meV": 0.0}]}, "structure": {"cell": {"a": 5.933, "c": 14.936}, "sites": [["Na", "3a", 0, 0, 0], ["In", "6c", 0, 0, 0.2425], ["V", "3b", 0, 0, 0.5], ["F", "18h", 0.157, 0.843, 0.5735]], "relaxed_in": "r²SCAN+U (U = 1 eV on V)", "starting_structure": "a calculated one from the Alexandria database"}, "ground_state": {"method": "r²SCAN+U", "program": "dft", "energy_above_hull_meV_per_atom": 50, "magnetic_order": "ferromagnetic", "kind_of_order_is_decided_in_this_method": false}, "notes_on_the_results": {"notes": ["They are fitted to E = −Σ J e·e over pairs of unit vectors, so a positive J favours parallel spins. There are 3 couplings, out to 8.5 Å, which take in those of longer bonds. The fit misses the energies by 0.00 meV per spin, where those energies span 0.14 meV per spin. One of the orders lies 0.14 meV per spin below the calculated order.", "All of one atom's couplings add up to: V −0.22 meV.", "Cooled in UppASD, the model ends in a spiral with a period of about 8.1 Å, 0.15 meV per spin below this order. In that state the V–V pairs at 5.93 Å that are parallel in this order have a mean cosine of −0.46, and the V–V pairs at 6.04 Å that are parallel in this order have a mean cosine of −0.16.", "In a classical Monte Carlo (UppASD) the cooled state orders at 0.10 K, against 0.29 K in mean field. Since that state isn't the collinear order that was calculated, neither of its temperatures is given as a value.", "The remaining notes are on the crystal's structure and ground state.", "The crystal's relaxation began in space group C2/m with 10 atoms in the primitive cell, and ended within 0.03 Å of the higher symmetry of space group R-3m.", "The magnetic order is undecided, since the lowest states are too close to rank with confidence.", "The gap depends on the order: in r²SCAN+U and on the same k-points, another state, with opposed spins and no net moment, has a gap that is 0.07 eV wider."]}, "run_times": {"this_property": ["r²SCAN+U single point, 8 runs (spin-polarised): from 13 s (20 atoms, 32 k-points) to 51 s (40 atoms, 3×3×3 k-mesh) on 16 vCPUs (Intel Xeon), summing to 3.4 min.", "r²SCAN+U single point, 4 runs (20 atoms, spin-polarised): from 37 s to 50 s (both of those: 36 k-points) on 4 vCPUs (Intel Xeon), summing to 3.0 min.", "UppASD, classical Heisenberg Monte Carlo temperature scan with the model's ground state (1 spin and 9 couplings per cell, supercells of some thousands of spins): 31 s on 16 vCPUs (AMD EPYC).", "Together these used 74 vCPU-minutes."]}}